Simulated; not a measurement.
{"formula": "K2BaBe2F8", "space_group": "R-3m", "property": "relaxed structure and formation energy", "method": {"name": "r²SCAN", "program": "dft", "known_error": "On oxides and halides in our tests, it missed measured formation enthalpies by 0.07 eV per atom and volumes by 1% on average. Its competing phases and elements may have used any of our builds. Put on one zero, their energies agreed within 0.13 meV per atom in nine of ten, but about one magnetic run in fifty ended in another state."}, "notes": ["A learned potential took the relaxation's first steps, and DFT finished it. No distortion of lower symmetry was looked for, except any that an order of spins or orbitals brings, so the crystal may be unstable against one.", "The hull is built from a list of measured and predicted phases of these elements, in the same method. Most of those were relaxed by a learned potential and then loosely by DFT, which in a few left the potential's cell as it was.", "A label such as F1 counts that element's sites, in the structure's order.", "The formation energy is relative to bcc K, bcc Ba, hcp Be and F₂ molecules.", "Our list of phases has no other structure of this formula, so none was compared.", "The gap of a halide in r²SCAN is typically 25 to 35% too narrow, by our tests."], "structure": {"cell": {"a": 5.444, "c": 20.93}, "sites": [["K", "6c", 0, 0, 0.2033], ["Ba", "3a", 0, 0, 0], ["Be", "6c", 0, 0, 0.4079], ["F", "6c", 0, 0, 0.3332], ["F", "18h", 0.1551, 0.8449, 0.568]], "relaxed_in": "r²SCAN", "before_relaxation": {"source": "a calculated one, made by putting other elements into a structure from the Materials Project or the Crystallography Open Database and relaxing it with the learned potential PET-OMat", "space_group": "R-3m", "cell": {"a": 5.59, "c": 21.26}, "sites": [["K", "6c", 0, 0, 0.2041], ["Ba", "3a", 0, 0, 0], ["Be", "6c", 0, 0, 0.4068], ["F", "6c", 0, 0, 0.3326], ["F", "18h", 0.1537, 0.8463, 0.5693]]}}, "values": {"formation_energy_eV_per_atom": -3.61, "energy_above_hull_meV_per_atom": 0, "cohesive_energy_eV_per_atom": 5.02, "band_gap_eV": 8.41, "gap_is_direct": false, "least_direct_gap_eV": 8.47, "density_g_per_cm3": 3.58, "volume_Å3_per_atom": 13.77, "magnetic_order": "none", "dimensions_of_bonding": 3, "is_polar": false, "nearest_neighbours_Å": {"Be–F": 1.55, "Ba–F": 2.66, "K–F": 2.72}, "neighbours": {"K": "10 F (1 at 2.72, 3 at 2.76 and 6 at 2.80 Å)", "Ba": "12 F (6 at 2.66 and 6 at 3.14 Å)", "Be": "4 F (3 at 1.55 and 1 at 1.56 Å) [BeF₄ tetrahedron]", "F1": "1 Be at 1.56 Å, 1 K at 2.72 Å and 3 Ba at 3.14 Å", "F2": "1 Be at 1.55 Å, 1 Ba at 2.66 Å and 3 K (1 at 2.76 and 2 at 2.80 Å)"}, "shortest_distances_of_other_pairs_Å": {"K–Be": 3.35, "K–K": 3.5, "Ba–Be": 3.51, "Be–Be": 3.85}, "lowest_mixture_of_other_formulas": [{"formula": "K2BeF4", "space_group": "Pnma", "share_of_atoms": 0.538, "formation_energy_eV_per_atom": -3.322, "structure_is_from": "the Materials Project"}, {"formula": "BaBeF4", "space_group": "Pnma", "share_of_atoms": 0.462, "formation_energy_eV_per_atom": -3.941, "structure_is_from": "the Materials Project"}], "energy_above_that_mixture_meV_per_atom": -2}, "notes_on_the_results": {"notes": ["Through its 12 F, Ba shares edges with 6 Ba and 6 Be. Through its 4 F, Be shares edges with 3 Ba. That count leaves out K.", "The relaxed crystal is itself among the listed phases, one built by analogy with a form of K₂SrBe₂F₈.", "No moments survive from a start with parallel spins.", "The band gap is indirect, from a point near k = (0.31, 0.33, 0.65) to Γ. The least direct gap lies at Γ. Here k is in the reciprocal axes of the conventional cell."]}, "run_times": {"relaxation_and_ground_state": ["The learned potential PET-MAD, first guess at the structure, which DFT may not use (13 atoms): 19 s on 4 vCPUs (AMD EPYC).", "r²SCAN single point, 2 runs (13 atoms): 9 s (108 k-points, spin-polarised) and 10 s (245 k-points) on 4 vCPUs (AMD EPYC).", "r²SCAN relaxation (13 atoms, 108 k-points, 5 steps): 11 s on 4 vCPUs (AMD EPYC).", "r²SCAN single point with band energies, 2 runs (13 atoms, 108 k-points): 10 s (bands at 18 k-points) and 15 s (bands at 51 k-points) on 4 vCPUs (AMD EPYC).", "Together these used 4.9 vCPU-minutes."]}}